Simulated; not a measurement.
{"step": "CH3C(CH2)NH* → CH2C(CH2)NH* + H*", "face": "HfN(100)", "about": "Part of a network of reactions for the thermal atomic layer deposition of HfN on itself. The slab was cut from the crystal at rev-vdW-DF2's lattice (a = 4.529 Å), and is 6.9 Å thick, with its lowest 50% of atoms held and Hf and N outermost. In rev-vdW-DF2 it had the lowest surface energy of 6 endings with the film's own formula, of 6 low-index faces that aren't polar, each in its smallest cell. In rev-vdW-DF2's tests of this slab with Cl, CO and an adatom, a finer k-mesh than the energies' moved an energy of adsorption by up to 0.02 eV (1.1%), a wider cell (where the site was the same) by 0.01 eV (0.6%), and more held layers by 0.07 eV (3.0%), where the percentages are of those energies' mean size. Its low work function can bring the program's warning of density in the vacuum, but 7.5 Å more vacuum moved the energies of NH₃, NH₂ and Br by at most 0.001 eV (0.1% of their binding). Vibrations are taken on a rigid slab, so by the reduced mass the stretch of a bond to one of its N, other than H's, can be a quarter or more too low.", "method": "Plane-wave PAW DFT in our DFT code. rev-vdW-DF2 made the structures and vibrations, from starts that learned potentials proposed, and r²SCAN+rVV10, optB88-vdW and RPBE are single points on those structures. optB88-vdW is close kin to rev-vdW-DF2, so their agreement shows little, and RPBE has no dispersion, so it binds large fragments too weakly. A star marks what is adsorbed. Each fragment is alone in its cell on a clean face, where a film that grows is crowded and rough. Energies are electronic, with no zero-point energy unless they say so. The slab is Hf40N40, with its lowest 40 atoms held, in a cell of 1.03 nm² by 25 Å, with a dipole correction. Its k-mesh is 2×2 shifted for structures and 3×3 for energies, which are extrapolated from a Gaussian smearing of 0.2 eV. Each energy had a search for lower electronic states. rev-vdW-DF2's also tested for a magnet, and the other methods have spin only where it found one. Wavenumbers are with the slab held still, so by the reduced mass the stretch of a bond to one of its atoms is too low, by up to about half where that atom is much the lighter. Reactants and products are each at their lowest found, and apart, from runs that aren't among those timed here. Atoms count as bonded within 1.22 times the sum of their covalent radii plus 0.1 Å, and hollows of different stacking aren't told apart.", "search": "The learned potential PET-MAD began 18 scans and 40 guesses with the bonds half made, and refined the lowest, which it also tried at 24 other places. Another learned potential climbed from 32 copies of the lowest tops. DFT tried 2 of the lowest paths, and a lower one may exist. Moves between sites and conformers are taken to be faster than the step. One calculator jumped between all these structures, which is the likely cause of any warning on its trajectory's energy.", "known_errors": ["Against 15 barriers of small molecules on Ru, Rh, Ir and NiAl, derived from measurements (three are those of functionals that match molecular beams, one of them RPBE), the mean absolute error was 0.41 eV (46% of the mean size) in rev-vdW-DF2, 0.50 (55%) in r²SCAN+rVV10, 0.35 (39%) in optB88-vdW and 0.16 (18%) in RPBE. On average rev-vdW-DF2 put the 7 from the gas 0.56 eV (77%) too low, the 5 splittings on the surface 0.29 eV (31%) too low and the 3 recombinations 0.28 eV (22%) too high. In rev-vdW-DF2, 29 differences between them of over 0.2 eV (0.87 on average) were 58% off, and 86% had the right sign. So rev-vdW-DF2 missed our pass mark (0.2 eV and 25%, with differences under 50% off and 85% right in sign). RPBE met it. Trends between faces are barely tested. No measured case had a halogen, a precursor or a large ligand, or was on Mo or a silicide.", "A random 162 steps were searched again on PET-MAD alone, about three times as hard and from another seed. In rev-vdW-DF2 its top was over 0.1 eV lower (about 14% of a typical barrier) in 24, and that much higher in 11. Only 10 of the lower ones were converged saddles that lead to the products, and those were at most 0.5 eV lower.", "As a test of the program alone, VASP made r²SCAN+rVV10 single points on the same structures for 1099 steps of smaller fragments without spin. Its barriers differed from our DFT code's by a mean 0.004 eV (0.6% of their mean size), and by at most 0.03."], "outcome": "The top is a saddle that was converged on DFT's forces, with a negative curvature along its mode. DFT relaxations from its two sides gave the structures before and after it. Those could stop at 0.05 eV/Å, so either may be a shelf and no true minimum.", "top_above_the_reactants_eV": {"rev-vdW-DF2": 1.21, "r²SCAN+rVV10": 1.15, "optB88-vdW": 1.12, "RPBE": 1.28, "range": "0.16 eV, 13% of their mean size (0.09 eV without RPBE)"}, "reaction_energy_eV": {"rev-vdW-DF2": -0.09, "r²SCAN+rVV10": -0.43, "optB88-vdW": -0.24, "RPBE": 0.0, "range": "0.43 eV, 226% of their mean size (0.34 eV without RPBE)", "signs": "too near zero to tell"}, "rates": {"about": "By transition-state theory, at kT/h over the highest in free energy of the top and the two sides, with no tunnelling, diffusion or count of equivalent paths. Where two fragments meet, a constant is per site, and is to be multiplied by both coverages. The adsorbate's atoms vibrate harmonically on a rigid slab, with imaginary modes and those under 50 cm⁻¹ raised to that, which understates the entropy of what is loosely bound.", "°C": [200, 300, 400], "forward": {"rev-vdW-DF2_zero_point_change_to_the_top_eV": -0.21, "rev-vdW-DF2_prefactor_over_the_top_at_300_°C_per_s": "6.6e+11", "log10_rate_constant_per_s": {"rev-vdW-DF2": [1.1, 3.0, 4.4], "r²SCAN+rVV10": [1.7, 3.5, 4.8], "optB88-vdW": [2.0, 3.7, 5.0], "RPBE": [0.3, 2.4, 3.8], "range": [1.7, 1.3, 1.2], "range_without_RPBE": [0.9, 0.7, 0.6]}}, "backward": {"rev-vdW-DF2_zero_point_change_to_the_top_eV": -0.03, "rev-vdW-DF2_prefactor_over_the_top_at_300_°C_per_s": "1.3e+13", "log10_rate_constant_per_s": {"rev-vdW-DF2": [-0.4, 2.0, 3.7], "r²SCAN+rVV10": [-3.4, -0.5, 1.6], "optB88-vdW": [-1.2, 1.4, 3.1], "RPBE": [-0.3, 2.1, 3.8], "range": [3.1, 2.6, 2.2], "range_without_RPBE": [3.0, 2.5, 2.1]}}}, "in_rev-vdW-DF2": {"apart": {"CH3C(CH2)NH*": "C to 1 Hf; N to 1 Hf", "CH2C(CH2)NH*": "C to 1 Hf (×2); N to 1 Hf", "H*": "H to 1 Hf"}, "along_the_path": {"before": {"eV_against_the_top_on_the_structures_mesh": -1.15, "parting_C5–H8_Å": 1.11, "bonded": "C to 1 Hf; N to 1 Hf"}, "top": {"eV_against_the_top_on_the_structures_mesh": 0.0, "parting_C5–H8_Å": 1.72, "bonded": "C to 1 Hf; H to 1 Hf; N to 1 Hf"}, "after": {"eV_against_the_top_on_the_structures_mesh": -0.62, "parting_C5–H8_Å": 3.34, "bonded": "C to 1 Hf; H to 1 Hf; N to 1 Hf"}}, "at_the_top": {"bonds_to_the_slab_Å": {"C1–Hf(s)": [2.37], "H8–Hf(s)": [2.06], "N9–Hf(s)": [2.17]}, "own_bonds_Å": {"C1–C4": 1.46, "C4–C5": 1.41, "C4–N9": 1.39}, "bader_charge_e": -1.29, "bader_charges_e": {"C1": -0.37, "C4": 0.41, "C5": -0.06, "N9": -1.22}, "work_function_eV": {"clean": 2.87, "with_it": 3.42}, "d_band_centre_of_the_bonded_atoms_when_clean_eV": 1.44, "largest_move_of_a_slab_atom_Å": 0.24, "wavenumbers_cm-1": "970i 90 131 149 225 331 351 412 459 518 578 615 629 767 823 867 897 985 1032 1110 1193 1328 1344 1418 1456 2932 3002 3028 3124 3368", "structure_Å": "C1 0.00 0.00 2.36; H2 -0.08 0.93 2.94; H3 -0.90 -0.62 2.50; C4 1.23 -0.72 2.66; C5 2.31 -0.03 3.23; H6 3.24 -0.57 3.45; H7 2.12 0.84 3.86; H8 3.01 0.99 2.04; N9 1.39 -2.00 2.16; H10 2.19 -2.46 2.61; Hf(s) -0.03 0.49 0.04; Hf(s) 3.03 1.47 0.04; Hf(s) 1.00 -2.56 0.10"}}, "run_times": ["a search for a fragment's poses with the learned potential PET-MAD (90 atoms): 479 s on 16 vCPUs (AMD EPYC).", "a search for a step's saddles with the learned potential PET-MAD (90 atoms): 1,769 s on 16 vCPUs (Intel Xeon).", "rev-vdW-DF2 search for a saddle and its ends in our DFT code, with the learned potential PET-MAD choosing the steps (90 atoms): 1,750 s on 16 vCPUs (Intel Xeon).", "rev-vdW-DF2 relaxation of a slab in our DFT code (80 atoms): 41 s on 16 vCPUs (AMD EPYC).", "rev-vdW-DF2 single point on a slab in our DFT code, with a search for lower electronic states, 3 runs (80 to 90 atoms): 50 to 1,611 s each on 16 vCPUs (AMD EPYC, Intel Xeon).", "r²SCAN+rVV10 single point on a slab in our DFT code, with a search for lower electronic states, 2 runs (80 to 90 atoms): 185 to 206 s each on 16 vCPUs (AMD EPYC).", "optB88-vdW single point on a slab in our DFT code, with a search for lower electronic states, 2 runs (80 to 90 atoms): 68 to 227 s each on 16 vCPUs (AMD EPYC, Intel Xeon).", "RPBE single point on a slab in our DFT code, with a search for lower electronic states, 2 runs (80 to 90 atoms): 60 to 83 s each on 16 vCPUs (AMD EPYC, Intel Xeon).", "searches for saddles and their ends with a learned potential, and not DFT (90 atoms): 15 s on one shared H100.", "rev-vdW-DF2 force constants of an adsorbate by finite differences in our DFT code, 2 runs (90 atoms): 802 to 1,131 s each on 16 vCPUs (AMD EPYC, Intel Xeon)."]}